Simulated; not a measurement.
{"formula": "ScGa7N8", "space_group": "Cm", "property": "point defect", "of": {"defect": "interstitial N"}, "method": {"name": "r²SCAN supercell at one k-point, searched from several starting structures in PBEsol, relaxed in VASP, given its energies by single points in our DFT code, corrected for its size, and set against HSE06's band edges, with VASP's changes of energy in a larger supercell of 128 atoms", "program": "VASP 6.6.1 for the supercells' structures, with our DFT code for their energies, our DFT code for the band edges and the permittivity, and pydefect 0.10.1 for the correction", "known_error": "This sort of defect wasn't checked systematically, but donors' levels deeper than 0.1 eV were 0.4 eV from measured ones on average, and anion vacancies' 0.6 eV, and localised holes were up to 0.8 eV too deep; formation energies were 0.5 eV off for Schottky and Frenkel pairs, nearly all in halides, and a like calculation of neutral oxygen vacancies was 0.8 eV off; those tests had no larger supercell. All those tests but the oxygen vacancies' had VASP's energies for the supercells, and not our DFT code's. The cells weren't relaxed again in our DFT code, which would usually change the energies only slightly. A capture's relaxation and emission peak are more sensitive to that."}, "notes": ["Charges from +3 to −3 were calculated, in a supercell of 64 atoms whose images lie 10.0 Å apart. There, at one mean-value k-point, away from Γ, VASP relaxed 104 defect structures with PBEsol, and then, with r²SCAN, the best at each charge that the defect held. A relaxation stops, often at its first step in the second functional, once it is predicted to gain under 4 meV more in the first or 8 meV in the second, and that gain is counted. One that runs out of steps may have up to 50 meV left. The size correction (after Kumagai and Oba) uses a static permittivity of 10.1 to 11.2 by axis.", "Each charge's spin was chosen in PBEsol, at a k-point that splits degenerate levels, so a higher one may be the true one. Only its likeliest places were calculated, so a lower one may have been missed. Only the nearest neighbours are listed, so longer bonds may be left out. HSE06 often makes so wide a gap too narrow, by a few tenths of an eV or, in the widest, by over 2 eV, so levels may lie further from one edge or both than is given, and one just inside the true gap may be missed. The edges' error also passes into the formation energies of charged states, and of those with a shallow or localised carrier.", "The remaining notes are on the crystal's structure and ground state.", "The gap in r²SCAN is typically 20 to 30% too narrow, by our tests."], "caution": "Some of these results are doubtful; see the notes after them.", "values": {"host_band_gap_eV": 3.38, "stable_charges": [2, 1, 0, -1], "transition_levels": [{"charges": "+2/+1", "above_valence_band_eV": 1.11, "below_conduction_band_eV": 2.27}, {"charges": "+1/0", "above_valence_band_eV": null, "below_conduction_band_eV": null}, {"charges": "0/-1", "above_valence_band_eV": 2.63, "below_conduction_band_eV": 0.75, "kind": "hole localised at the defect"}], "formation_energy_with_fermi_level_at_valence_band_top_eV": {"+2": 1.99, "+1": 3.1, "0": 4.71, "-1": 7.35}, "formation_energy_with_fermi_level_in_mid_gap_eV": 4.71, "growth_for_these_energies": {"favours_the_defect": "most", "chemical_potentials_from_elements_at_0_K_eV": {"N": -1.03}, "in_equilibrium_with": ["the phases into which the crystal would decompose, in its place", "N₂ gas at 1000 K and 1 bar"]}, "opposite_growth": {"chemical_potentials_from_elements_at_0_K_eV": {"N": -1.31}, "in_equilibrium_with": ["the phases into which the crystal would decompose, in its place", "elemental Ga", "solid ScN from the Materials Project"], "adds_to_formation_energy_eV": 0.28}, "unpaired_electrons": {"+2": 1, "+1": 2, "0": 1, "-1": 0}, "capture_of_a_carrier": {"charge_before": 2, "captures": "electron", "zero_phonon_line_eV": 2.27, "relaxation_energy_eV": 0.68, "mean_phonon_energy_meV": null, "huang_rhys_factor": null, "classical_barrier_to_nonradiative_capture_eV": null, "emission_peak_if_radiative_eV": 1.59, "emission_width_at_300_K_eV": 0.73}}, "structure": {"cell": {"a": 10.434, "b": 6.445, "c": 7.64, "beta": 133}, "sites": [["Sc", "2a", 0, 0, 0], ["Ga", "2a", 0.0884, 0, 0.6671], ["Ga", "2a", 0.504, 0, 0.0043], ["Ga", "2a", 0.5812, 0, 0.6645], ["Ga", "4b", 0.2518, 0.2526, 0.5012], ["Ga", "4b", 0.338, 0.248, 0.1709], ["N", "2a", 0.1984, 0, 0.9997], ["N", "2a", 0.2771, 0, 0.6679], ["N", "2a", 0.6937, 0, 0.0023], ["N", "2a", 0.7623, 0, 0.6538], ["N", "4b", 0.027, 0.2599, 0.1763], ["N", "4b", 0.4406, 0.2518, 0.5021]], "relaxed_in": "r²SCAN", "starting_structure": "an ordered model of a disordered alloy, made by putting other elements into a structure from the Materials Project or the Crystallography Open Database and relaxing it with the learned potential PET-OMat"}, "ground_state": {"method": "r²SCAN", "program": "our DFT code", "energy_above_hull_meV_per_atom": 71, "magnetic_order": "none"}, "notes_on_the_results": {"notes": ["Aligned by the mean electrostatic potential, HSE06's valence-band top lies 0.53 eV below r²SCAN's, and its conduction-band bottom 0.28 eV above r²SCAN's, whose gap is 2.56 eV with the supercell's settings. Unless it is said below, a deep level stays put while those edges move, so its depth changes by that edge's shift.", "The formation energies and levels are from single points in our DFT code with r²SCAN, at the same k-point, on the structures that VASP relaxed: the perfect cell's and the defect's at charges of +3, +2, +1, 0, −1, −2 and −3, and also as the trapped hole distorts it. The elements' energies are our DFT code's too, as the chemical potentials are. The structures, the spins, the orbitals that decide which states count, the changes in the larger supercell and the relaxation that follows a capture are VASP's. So are r²SCAN's own gap and band edges above.", "With r²SCAN, VASP also relaxed the states that are stable or nearly so in a larger supercell, of 128 atoms whose images lie 12.3 Å apart, and corrected them likewise. That changed their energies by 0.00 eV at +2, +0.07 eV at +1, +0.09 eV at 0, +0.03 eV at 0 with the hole trapped and +0.19 eV at −1. The results include those changes, while the structures, the relaxation that follows a capture and any other state's energy are the first cell's. Counting from the valence-band top, the first cell alone gave (+2/+1) at 1.04 eV; (+1/0) unsettled at 1.65 eV; (0/−1) at 2.48 eV. A still larger cell might move (0/−1) by up to as much again, either way.", "The level (+1/0) isn't settled, since if the localised hole comes out too deep, it comes out too near the valence band. The crossing (+1/−1) doesn't depend on that, and lies 2.12 eV above the valence-band top. At the level (0/−1) the hole is localised on and around one N (one with 1 N neighbour). Its energy is taken from the orbital that it empties, in the distorted cell with that orbital filled, since r²SCAN would spread it out, and moves with the valence-band top from r²SCAN to HSE06.", "At a charge of −1, it has 1 N at 1.51 Å and 1 Ga at 1.84 Å, and one N atom has moved 0.8 Å away from it. At a charge of +1, with two unpaired electrons and 71% of the atoms' spin on two N, it has 1 N at 1.28 Å, and one N atom has moved 0.7 Å away from it. At a charge of +2, with one unpaired electron and 55% of the atoms' spin on one N, it has 1 N at 1.20 Å. At a charge of 0 the defect has the localised hole. 32% of its orbital is on one N, with 28% on another N and 6% on one Sc nearby. The first N's bond to N, of 1.51 Å, shortens by 0.12 Å.", "These energies put the crystal 71 meV per atom above its competing phases of other formulas, so it is taken as level with them, which narrows the chemical potentials' range or fixes them. From its element at 0 K, whatever else that would form, it costs 1.03 eV less.", "At a charge of +2 the defect can capture an electron from the conduction-band bottom, which frees 2.27 eV. The atoms then rearrange, by 20.8 amu^½ Å in mass-weighted distance, and give 0.68 eV to phonons, so the emission peaks at 1.59 eV. Of that relaxation, 0.14 eV is the correction for the cell's size, mostly for the ions' polarisation beyond it. The motion and its forces are only those within the cell. An atom moves by 1.5 Å or more, so that distance is too long if a like site lies nearer. By the forces that set off that motion, the phonons' mean energy is 138 meV, and so the Huang–Rhys factor is 4.9. That makes the band 0.72 eV wide at half its height in the cold, and 0.73 eV at 300 K. The two states' parabolas cross 0.93 eV up, which is the classical barrier to capture without light. Any error in HSE06's gap passes into these energies. One pair of parabolas doesn't describe so long a move, so the phonons' energy, the Huang–Rhys factor and the barrier can't be trusted. In our tests in GaN, this method's emission peaks were 0.15 to 0.9 eV too low.", "These numbers aren't settled, and are only for information. Counted from the valence-band top, the runs put the level (+1/0) at 1.61 eV.", "With the Fermi level at the valence-band top, the formation energy is 3.00 eV at a charge of +3, 11.80 eV at −2 and 15.31 eV at −3. By these runs those charges are never stable, and in a larger cell the defect may not keep them.", "N₂ is taken as no richer than at 1000 K and 1 bar, and all else is at 0 K. No growth is in equilibrium with so unstable a crystal. Its own atoms' chemical potentials are on average 0.07 eV higher than those that are used, and one element's may be several times that, which would shift the formation energies, but not the levels."]}, "run_times": {"this_property": ["Our DFT code, r²SCAN single point, 10 runs: from 11 s (16 atoms, 45 k-points) to 84 s (65 atoms, 1 k-point, spin-polarised) on 4 vCPUs (Intel Xeon), summing to 8.6 min.", "Our DFT code, HSE06 single point with band energies (16 atoms, 45 k-points, bands at 5 k-points): 92 s on 16 vCPUs (AMD EPYC).", "Our DFT code, r²SCAN single point with band energies, 2 runs (16 atoms, 100 k-points): 21 s (bands at 4 k-points) and 43 s (bands at 14 k-points) on 4 vCPUs.", "Our DFT code, r²SCAN DFPT Γ-point phonons, permittivity and Born charges with their ground state (16 atoms, 96 k-points, further k-points of its own for the field's response): 2.6 min on 4 vCPUs (AMD EPYC 9R45).", "pydefect, finite-size charge corrections, 119 runs: 2 to 3 s each on 4 vCPUs, summing to 4.2 min.", "Its runs, timed or not, include those on the perfect crystal, and any on an element, but not those behind its hull of competing phases."]}}